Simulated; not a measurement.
{"formula": "Mg9Pd11Ga4", "space_group": "Cmmm", "property": "electric field gradients and quadrupole couplings", "method": {"name": "r²SCAN", "program": "our DFT code", "known_error": "In our tests on 74 crystals, 83 quadrupole couplings of various elements lay typically 10% from the measured ones, and within 25% four times in five, though small ones can be far off."}, "notes": ["The gradients are for atoms at rest. Vzz is the tensor's principal value of largest size. A coupling is the size of eQVzz/h, for the isotope's tabulated quadrupole moment Q (Stone, IAEA, INDC(NDS)-0833, 2021). A site's number counts its element's sites in the structure's order."], "caution": "Some of these results are doubtful; see the notes after them.", "structure": {"cell": {"a": 12.999, "b": 19.532, "c": 2.99}, "sites": [["Mg", "2a", 0, 0, 0], ["Mg", "8p", 0.1134, 0.2427, 0], ["Mg", "8p", 0.126, 0.4197, 0], ["Pd", "2c", 0.5, 0, 0.5], ["Pd", "4h", 0.2142, 0, 0.5], ["Pd", "4j", 0, 0.1332, 0.5], ["Pd", "4j", 0, 0.3356, 0.5], ["Pd", "8q", 0.2349, 0.3257, 0.5], ["Ga", "8p", 0.1542, 0.0993, 0]], "relaxed_in": "r²SCAN", "starting_structure": "a calculated one from the Alexandria database"}, "values": {"sites": {"Mg1": {"Vzz_1e21_V_per_m2": -0.8, "asymmetry": 0.69, "isotope": "25Mg", "quadrupole_coupling_size_MHz": 3.87, "highest_NQR_line_MHz": 1.08}, "Mg2": {"Vzz_1e21_V_per_m2": -0.58, "asymmetry": 0.9, "isotope": "25Mg", "quadrupole_coupling_size_MHz": 2.79, "highest_NQR_line_MHz": 0.75}, "Mg3": {"Vzz_1e21_V_per_m2": -0.78, "asymmetry": 0.24, "isotope": "25Mg", "quadrupole_coupling_size_MHz": 3.77, "highest_NQR_line_MHz": 1.12}, "Pd1": {"Vzz_1e21_V_per_m2": 6.72, "asymmetry": 0.97, "isotope": "105Pd", "quadrupole_coupling_size_MHz": 107, "highest_NQR_line_MHz": 28.5}, "Pd2": {"Vzz_1e21_V_per_m2": -6.65, "asymmetry": 0.07, "isotope": "105Pd", "quadrupole_coupling_size_MHz": 106, "highest_NQR_line_MHz": 31.8}, "Pd3": {"Vzz_1e21_V_per_m2": -6.79, "asymmetry": 0.04, "isotope": "105Pd", "quadrupole_coupling_size_MHz": 108, "highest_NQR_line_MHz": 32.5}, "Pd4": {"Vzz_1e21_V_per_m2": 2.91, "asymmetry": 0.13, "isotope": "105Pd", "quadrupole_coupling_size_MHz": 46.4, "highest_NQR_line_MHz": 13.9}, "Pd5": {"Vzz_1e21_V_per_m2": -2.01, "asymmetry": 0.12, "isotope": "105Pd", "quadrupole_coupling_size_MHz": 32.1, "highest_NQR_line_MHz": 9.6}, "Ga": {"Vzz_1e21_V_per_m2": 2.54, "asymmetry": 0.79, "Vzz_axis": "along c", "isotope": "69Ga", "quadrupole_coupling_size_MHz": 10.5, "highest_NQR_line_MHz": 5.77}}}, "ground_state": {"method": "r²SCAN", "program": "our DFT code", "energy_above_hull_meV_per_atom": 21, "magnetic_order": "none"}, "notes_on_the_results": {"notes": ["By Löwdin's projections, Ga's p orbital along the axis of Vzz holds 0.78 electrons, and the two across it 0.96 each on average. These counts move charge from anions to cations, so they compare only between sites with like neighbours, and to about 0.03 electron. In our tests an imbalance of under 0.2 electron followed the gradient poorly.", "The gradient at Pd1, Pd2, Pd3, Pd4 and Pd5 is what is left of large parts that cancel. In our repeats of gradients over 0.3 × 10²¹ V/m² that passed our other checks, our DFT code's and VASP's sizes differed by over a quarter at 3 of 36 sites of Pd and 12 of 55 of Pt.", "At Mg1, Mg2, Mg3, Pd1, Pd2, Pd3, Pd4 and Pd5, a coarser mesh of k-points may change the gradient by up to a quarter, or by 0.04 × 10²¹ V/m² where it is small.", "Where the asymmetry is near 1, Vzz's sign and axis say little."]}, "run_times": {"this_property": ["Our DFT code, r²SCAN single point with electric field gradients, 2 runs (24 atoms): 29 s (240 k-points) and 53 s (550 k-points) on 16 vCPUs (Intel Xeon).", "Our DFT code, r²SCAN single point (24 atoms, 240 k-points): 16 s on 16 vCPUs (AMD EPYC).", "Together these used 26 vCPU-minutes."]}}